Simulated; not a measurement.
{"formula": "PdAu6Sn", "space_group": "P-6m2", "property": "orbital make-up of the electronic states", "method": {"name": "r²SCAN, with Löwdin's projections of the states", "program": "our DFT code", "known_error": "In our tests on 61 crystals, our DFT code and VASP agreed within 0.05 eV on a centre and 1 point on a share nine times in ten, but another choice of orbitals often changes a share by 10 to 60% of itself, and typically moves a centre by 0.1 eV, or by 0.3 for an early metal's d and 0.7 for a metal's p."}, "notes": ["Our DFT code projects the states on free atoms' orbitals, made orthogonal by Löwdin's method, and our own script averages over energy, so counts and shares are approximate.", "A shell's centre is the mean energy of the middle 80% of its filled states, over all its element's atoms, and its marks are the means around their 10% and 90% points. Its count includes its share of the bonds, so a formally empty shell has one too.", "Energies are from the Fermi level, and states are counted down to −12 eV, or −17 for Sn 5s and Sn 5p. A shell may have gaps between its marks, so its centre is a mean and needn't be a level. Weight in a distant band can pull a mark far out, and the centre too.", "Densities of states are of both spins, and are converged to about 5%, except beside narrow peaks and in dips. Those at the Fermi level are averaged over about 0.1 eV, so beside a steep edge they take in its tail.", "These states are calculated without spin–orbit coupling, which would split Au 5d and Sn 5p."], "caution": "Some of these results are doubtful; see the notes after them.", "structure": {"cell": {"a": 5.847, "c": 4.803}, "sites": [["Pd", "1a", 0, 0, 0], ["Au", "3j", 0.5021, 0.4979, 0], ["Au", "3k", 0.8357, 0.1643, 0.5], ["Sn", "1d", "1/3", "2/3", 0.5]], "relaxed_in": "r²SCAN", "starting_structure": "a calculated one from the Alexandria database"}, "values": {"filled_shells": {"Pd 4d": {"electrons_per_atom": 9.5, "centre_eV": -2.05, "lower_mark_eV": -4.7, "upper_mark_eV": -1.0}, "Au 5d": {"electrons_per_atom": 9.7, "centre_eV": -4.42, "lower_mark_eV": -6.2, "upper_mark_eV": -2.4}, "Sn 5s": {"electrons_per_atom": 1.7, "centre_eV": -7.37, "lower_mark_eV": -10.2, "upper_mark_eV": -1.0}, "Sn 5p": {"electrons_per_atom": 2.8, "centre_eV": -4.5, "lower_mark_eV": -7.4, "upper_mark_eV": -0.6}}, "states_at_the_fermi_level_per_eV_per_atom": 0.31, "mean_states_per_eV_per_atom_in_ranges_from_the_fermi_level": {"−1.5 to 0 eV": 0.63, "−0.3 to 0 eV": 0.34, "0 to 0.3 eV": 0.25, "0 to 1.5 eV": 0.29}, "shares_at_the_fermi_level_percent": {"Au 5d": 23, "Sn 5p": 15, "Pd 4d": 13, "Sn 5s": 6, "the rest": 42}, "states_at_the_fermi_level_per_eV_per_atom_of_its_element": {"Pd 4d": 0.33, "Au 5d": 0.093, "Sn 5s": 0.16, "Sn 5p": 0.38}}, "ground_state": {"method": "r²SCAN", "program": "our DFT code", "energy_above_hull_meV_per_atom": 74, "magnetic_order": "none"}, "notes_on_the_results": {"notes": ["Within 1.5 eV of the Fermi level the density of states, per eV and atom and averaged over about 0.1 eV, is highest (1.45) at −1.45 eV. It stays above half of that from −2.03 to −1.02 eV, which reaches beyond those 1.5 eV. Within 1.5 eV of the Fermi level it is lowest (0.23) at +0.25 eV.", "The rest of the states lies in shells that aren't named, such as most elements' outer s, or in no orbital, as between the atoms. At the Fermi level it is so large that the named shells are a poor description. Most metals' empty p shells aren't projected on, so their neighbours' counts and shares take in part of that weight.", "The remaining notes are on the crystal's structure and ground state.", "Another structure of this formula, one from Alexandria in space group Amm2, lies 21 meV per atom below the crystal."]}, "run_times": {"this_property": ["Our DFT code, r²SCAN single point with density of states (8 atoms, 392 k-points, 2,366-point k-mesh for the density of states): 97 s on 4 vCPUs (Intel Xeon)."]}}